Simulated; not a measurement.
{"formula": "ZnZrNb2O8", "space_group": "P2", "property": "spin–orbit splittings at the band edges", "method": {"name": "r²SCAN with spin–orbit coupling", "program": "dft", "known_error": "In our tests on 11 semiconductors with no atom heavier than tellurium, r²SCAN's split-off energies were typically 5% under the measured ones (in Carrier and Wei, arXiv:cond-mat/0403409), while its gaps are usually too narrow, and its spin splittings have had only one test against measurement (Sakano et al., arXiv:1205.3005)."}, "notes": ["The bands, and so the gap, were made self-consistent with spin–orbit coupling, with no atom moved.", "Coordinates of k are in the reciprocal axes of the conventional cell.", "The remaining notes are on the crystal's structure and ground state.", "In a wide-gap oxide of Ti, V, Nb, Ta, Mo or W, the gap in r²SCAN is typically 0 to 15% below the measured edge of absorption, by our tests."], "values": {"r²SCAN_gap_without_the_coupling_eV": 3.77, "r²SCAN_gap_with_the_coupling_eV": 3.76, "valence_top_at": "near k = (0.31, 0, −0.35)", "conduction_bottom_at": "near k = (0, 0.08, 0.5)", "valence_spin_splitting_meV": 2, "conduction_spin_splitting_meV": 6, "conduction_spin_splitting_coefficient_α_eV_Å": 0.05}, "structure": {"cell": {"a": 4.822, "b": 5.733, "c": 5.06, "beta": 91.12}, "sites": [["Zn", "1a", 0, 0, 0], ["Zr", "1b", 0, 0.3766, 0.5], ["Nb", "1c", 0.5, 0.5244, 0], ["Nb", "1d", 0.5, 0.8899, 0.5], ["O", "2e", 0.233, 0.0843, 0.3406], ["O", "2e", 0.2424, 0.3191, 0.838], ["O", "2e", 0.2771, 0.5901, 0.3168], ["O", "2e", 0.285, 0.8039, 0.8114]], "relaxed_in": "r²SCAN", "starting_structure": "a calculated one from the Materials Project"}, "ground_state": {"method": "r²SCAN", "program": "dft", "energy_above_hull_meV_per_atom": 17, "magnetic_order": "none"}, "notes_on_the_results": {"notes": ["Without the coupling, neither edge is a threefold level that lies clear of the other bands, so no split-off energy is given.", "Spins at the valence edge: the band's two branches lie 2.1 meV apart. The edge is a valley away from the k-points at which time reversal makes them meet, so it has no linear coefficient.", "Spins at the conduction edge: the band's two branches lie 5.9 meV apart. The edge lies 0.091 Å⁻¹ from the zone-boundary point k = (0, 0, 0.5), where time reversal makes them meet, and 4.0 meV lower than the band there. Near that point they part by 2αk, with a linear coefficient α of 0.05 eV Å along [1 0 −2] and under 0.05 across it. The spins point towards the point or away from it, in a radial pattern, one way where k lies roughly along [3 0 1] and the other way where it lies across that. Their component along any one axis makes up at most 48% of their squared length, with each direction of k weighted by its splitting squared. Rashba's pattern makes up 0% of the spins' squared length, with the same weights."]}, "run_times": {"this_property": ["r²SCAN+SOC single point with band energies (12 atoms, 72 k-points, with a search for the band edges over many further k-points): 28 s on 16 vCPUs (AMD EPYC)."]}}